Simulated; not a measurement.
{"formula": "Mg14MnTiO16", "space_group": "Pmmm", "property": "altermagnetism and spin splitting", "method": {"name": "r²SCAN+U (U = 1.7 eV on Mn and 1.4 eV on Ti)", "program": "dft", "known_error": "Its classing of a given order agreed with a second analysis for all 137 antiferromagnets in our tests, so it is as sure as the calculated order and structure."}, "notes": ["In the calculated order, spins are opposed in all of the Mn–Mn pairs at 4.24 Å and in all of the Ti–Ti pairs at 4.24 Å. The real crystal's pattern can be another.", "The remaining notes are on the crystal's structure and ground state.", "In our tests on oxides, the gap in r²SCAN with a U missed measured ones by 0.5 eV on average, and was about as often too wide as too narrow.", "r²SCAN+U can choose the wrong magnetic order, or give one to a crystal that really has none."], "caution": "The crystal's structure or ground state is in some doubt; see the notes after the results.", "structure": {"cell": {"a": 4.236, "b": 8.473, "c": 8.514}, "sites": [["Mg", "1a", 0, 0, 0], ["Mg", "1e", 0, 0.5, 0], ["Mg", "2o", 0.5, 0.2502, 0], ["Mg", "2p", 0.5, 0.2476, 0.5], ["Mg", "2s", 0.5, 0, 0.2469], ["Mg", "2t", 0.5, 0.5, 0.2473], ["Mg", "4u", 0, 0.2509, 0.2471], ["Mn", "1c", 0, 0, 0.5], ["Ti", "1g", 0, 0.5, 0.5], ["O", "1b", 0.5, 0, 0], ["O", "1d", 0.5, 0, 0.5], ["O", "1f", 0.5, 0.5, 0], ["O", "1h", 0.5, 0.5, 0.5], ["O", "2m", 0, 0.2493, 0], ["O", "2n", 0, 0.2511, 0.5], ["O", "2q", 0, 0, 0.2418], ["O", "2r", 0, 0.5, 0.2387], ["O", "4v", 0.5, 0.2497, 0.2511]], "relaxed_in": "r²SCAN+U (U = 1.7 eV on Mn and 1.4 eV on Ti)", "starting_structure": "a calculated one from the Materials Project"}, "values": {"is_altermagnet": false, "largest_spin_moment_within_a_sphere_μB": 4.14}, "ground_state": {"method": "r²SCAN+U", "program": "dft", "energy_above_hull_meV_per_atom": 63, "magnetic_order": "antiferromagnetic"}, "notes_on_the_results": {"notes": ["It isn't an altermagnet, since a translation takes one spin's atoms to the other's, which makes the two spins' bands the same at every k-point. None of the orders that were searched is one.", "The remaining notes are on the crystal's structure and ground state.", "The lowest calculated mixture of competing phases rests on the fitted energy of Mn, with which that metal's compounds are usually off by 0.1 eV for each of its atoms, and seldom by over 0.3. Alloys and other metal-rich compounds of Mn are left out in r²SCAN+U, and one of them might lower the mixture."]}}